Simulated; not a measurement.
{"formula": "Y11In6Ge4", "space_group": "I4/mmm", "property": "surface energy and work function", "of": {"face": "(1 1 0)", "terminations": ["Y2In (out of Y4In), with Y5Ge2 at 0.75 Å beneath it as cut", "2 Y (out of Y4In), with Y4In6Ge2 at 2.04 Å beneath it as cut"]}, "method": {"name": "r²SCAN on a slab", "program": "dft", "known_error": "In our r²SCAN tests, work functions were 0.2 eV too low on average and up to 0.7 (37 faces of 16 crystals), and five elements' mean surface energies within 21% of measurement; compounds' are untested."}, "notes": ["The surface stress is rough: in our test on one face of a metal, it went from 0.8 to 1.9 N/m with the mesh and the thickness.", "The cut shares one plane's atoms unevenly between the two sides, and a face that ends in a whole plane can have very different values.", "The cut breaks 15.1 Y–In (3.08 to 3.44 Å), 9.0 Y–Y (3.62 to 3.75 Å), 7.5 Y–Ge (2.82 to 3.40 Å) and 1.5 In–In (2.95 Å) bonds per nm², for the two new faces together.", "The slab's two sides differ, so its energy and stress are their means, and any pair of numbers is in the order of the terminations.", "The slab is bare and stoichiometric. A learned potential (PET-OMat) chose its cut and starting positions, from which r²SCAN relaxed it, with its middle held. A reconstruction may have been missed, and no other thickness was tried."], "values": {"mean_surface_energy_J_per_m2": 1.26, "work_function_eV": [3.3, 3.14], "mean_tensile_surface_stress_averaged_over_directions_N_per_m": 0.8, "outer_atoms_move_out_from_slab_middle_A": [{"Y": -0.36, "In": 0.1}, {"Y": -0.45}]}, "structure": {"cell": {"a": 11.504, "c": 16.328}, "sites": [["Y", "4e", 0, 0, 0.3328], ["Y", "8h", 0.1689, 0.1689, 0], ["Y", "16n", 0, 0.2501, 0.1876], ["Y", "16n", 0, 0.3453, 0.3989], ["In", "8h", 0.3718, 0.3718, 0], ["In", "16m", 0.2063, 0.2063, 0.3294], ["Ge", "4d", 0, 0.5, 0.25], ["Ge", "4e", 0, 0, 0.1228], ["Ge", "8i", 0.3467, 0, 0]], "relaxed_in": "r²SCAN", "starting_structure": "a calculated one from the Materials Project", "slab": {"atoms": 84, "thickness_A": 16.3, "surface_cell": {"a": 11.52, "b": 11.52, "gamma": 90.2}}}, "ground_state": {"method": "r²SCAN", "program": "dft", "energy_above_hull_meV_per_atom": 0, "magnetic_order": "none"}, "notes_on_the_results": {"notes": ["Another cut of this face gives 1.21 J/m², as the mean of its two sides.", "Another cut of this face gives 1.23 J/m²."]}, "run_times": {"this_property": ["The learned potential PET-OMat, first guess at the structure, which DFT may not use (42 atoms): 12 s on 4 vCPUs (AMD EPYC).", "The learned potential PET-OMat, screening and relaxations of candidate slabs, 4 runs: from 76 s (at most 112 atoms, 1 face) to 8.5 min (at most 164 atoms, 7 faces) on 16 vCPUs (AMD EPYC), summing to 14 min.", "r²SCAN relaxation in a fixed cell, 8 runs (84 atoms, 16 k-points, cell with vacuum): from 2.3 min (5 steps) to 4.9 min (6 steps) on 16 vCPUs (AMD EPYC), summing to 27 min.", "r²SCAN single point, 11 runs: from 75 s (42 atoms, 200 k-points) to 3.7 min (84 atoms, 25 k-points, cell with vacuum) on 16 vCPUs (AMD EPYC), summing to 24 min.", "Together these used 17 vCPU-hours.", "These runs were for 8 cuts of its faces together."]}}